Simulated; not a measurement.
{"formula": "K3DyY2O6", "space_group": "C2/m", "property": "relaxed structure and formation energy", "method": {"name": "r²SCAN", "program": "our DFT code", "known_error": "On compounds of trivalent lanthanides with 4f in the core in our tests, it missed measured volumes by 1.5% and five formation enthalpies by 0.1 eV per atom on average. Its competing phases and elements may have used any of our builds. Put on one zero, their energies agreed within 0.13 meV per atom in nine of ten, but about one magnetic run in fifty ended in another state."}, "notes": ["A learned potential took the relaxation's first steps, and DFT finished it. No distortion of lower symmetry was looked for, except any that an order of spins or orbitals brings, so the crystal may be unstable against one.", "The hull is built from a list of measured and predicted phases of these elements, in the same method. Most of those were relaxed by a learned potential and then loosely by DFT, which in a few left the potential's cell as it was.", "A label such as K1 counts that element's sites, in the structure's order.", "Our list of phases has no other structure of this formula, so none was compared.", "Dy is calculated as trivalent, with its 4f electrons held in the core, so their moment and levels are left out. Its PAW file is pslibrary's, regenerated with an added f projector that was set by agreement with VASP.", "Holding 4f in the core leaves false steps in formation energy from one lanthanide to the next. In our tests against measurement, and relative to La₂O₃, the sesquioxides in plain r²SCAN are bound too weakly by 0.4 eV for each Pr, 0.25 for Nd and 0.1 for Sm, and too strongly by up to 0.1 for Tb to Er and 0.2 for Tm. Gd's and Lu's, with 4f in the valence, are 0.15 and 0.2 too weak on that scale. The steps are smaller in alloys. The energy above the hull mostly cancels these steps. A frozen 4f shell overstates the lanthanides' contraction. In our r²SCAN tests against measured cells, insulators' volumes were typically 2% too large with Pr or Nd and 1 to 2% too small with Dy to Tm, against 0.5% too large with Y, La or Lu.", "The gap in r²SCAN is usually too narrow, but the 4f levels that are left out, above all Pr's and Tb's, can really lie inside a wide gap, and make the real one narrower still."], "values": {"formation_energy_eV_per_atom": -3.022, "energy_above_hull_meV_per_atom": 0, "band_gap_eV": 4.53, "gap_is_direct": false, "least_direct_gap_eV": 4.63, "density_g_per_cm3": 4.79, "volume_Å3_per_atom": 16.01, "magnetic_order_without_4f_moments": "none", "dimensions_of_bonding": 3, "is_polar": false, "nearest_neighbours_Å": {"Dy–O": 2.3, "Y–O": 2.3, "K–O": 2.78}, "neighbours": {"K1": "6 O (4 at 2.78 and 2 at 2.79 Å) [KO₆ octahedron, angles 77 to 103°]", "K2": "6 O (4 at 2.78 and 2 at 2.79 Å) [KO₆ octahedron, angles 77 to 103°]", "Dy": "6 O at 2.30 Å [DyO₆ octahedron, angles 83 to 97°]", "Y": "6 O at 2.30 Å [YO₆ octahedron, angles 83 to 97°]", "O1": "1 Dy at 2.30 Å, 2 Y at 2.30 Å and 3 K (2 at 2.78 and 1 at 2.79 Å)", "O2": "1 Dy at 2.30 Å, 2 Y at 2.30 Å and 3 K (2 at 2.78 and 1 at 2.79 Å)"}, "shortest_distances_of_other_pairs_Å": {"K–K": 3.45, "Dy–Y": 3.45, "Y–Y": 3.45, "K–Dy": 3.68, "K–Y": 3.68}, "lowest_mixture_of_other_formulas": [{"formula": "KYO2", "space_group": "R-3m", "share_of_atoms": 0.667, "formation_energy_eV_per_atom": -3.015, "structure_is_from": "the Materials Project"}, {"formula": "KDyO2", "space_group": "R-3m", "share_of_atoms": 0.333, "formation_energy_eV_per_atom": -3.037, "structure_is_from": "the Materials Project"}], "energy_above_that_mixture_meV_per_atom": 0}, "structure": {"cell": {"a": 5.984, "b": 10.365, "c": 6.508, "beta": 107.85}, "sites": [["K", "2a", 0, 0, 0], ["K", "4g", 0, 0.3334, 0], ["Dy", "2d", 0, 0.5, 0.5], ["Y", "4h", 0, 0.1667, 0.5], ["O", "4i", 0.2289, 0, 0.6863], ["O", "8j", 0.2287, 0.3334, 0.6863]], "relaxed_in": "r²SCAN", "before_relaxation": {"source": "a calculated one from the Alexandria database", "space_group": "C2/m", "cell": {"a": 6.042, "b": 10.466, "c": 6.579, "beta": 107.83}, "sites": [["K", "2a", 0, 0, 0], ["K", "4g", 0, 0.3333, 0], ["Dy", "2d", 0, 0.5, 0.5], ["Y", "4h", 0, 0.1667, 0.5], ["O", "4i", 0.2293, 0, 0.6859], ["O", "8j", 0.2283, 0.3337, 0.6859]]}}, "notes_on_the_results": {"notes": ["Through its 6 O, Dy shares edges with 6 Y. Through its 6 O, Y shares edges with 3 Dy and 3 Y. That count leaves out K.", "The formation energy is relative to bcc K, hcp Dy (taken without spin, though weak 5d moments would lower that metal by about 20 meV per atom in r²SCAN with 4f frozen), hcp Y (ferromagnetic in r²SCAN, unlike the real metal; the moments lower that metal by about 40 meV per Y atom) and O₂ molecules.", "No moments survive from a start with parallel spins.", "The band gap is indirect, from Γ to the zone-boundary point k = (0, 1, 0). The least direct gap lies at the zone-boundary point k = (0.5, 0.5, −0.5). Here k is in the reciprocal axes of the conventional cell."]}, "run_times": {"relaxation_and_ground_state": ["The learned potential PET-OMat, first guess at the structure, which DFT may not use (12 atoms): 9 s on 4 vCPUs (AMD EPYC).", "Our DFT code, r²SCAN single point, 2 runs (12 atoms): 17 s (48 k-points, spin-polarised) and 37 s (192 k-points) on 4 vCPUs (Intel Xeon).", "Our DFT code, r²SCAN relaxation (12 atoms, 48 k-points, 5 steps): 21 s on 4 vCPUs (Intel Xeon).", "Our DFT code, r²SCAN single point with band energies, 2 runs (12 atoms, 48 k-points): 23 s (bands at 32 k-points) and 30 s (bands at 84 k-points) on 4 vCPUs (Intel Xeon).", "Together these used 9.1 vCPU-minutes."]}}